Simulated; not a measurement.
{"formula": "AcFePuO6", "space_group": "P312", "property": "relaxed structure and formation energy", "method": {"name": "r²SCAN+U (U = 2.5 eV on Fe and 1 eV on Pu)", "program": "dft", "known_error": "On 18 oxides and halides of Np and Pu in our tests, each left out of the fit of its elements' energies, it missed measured formation enthalpies by 0.04 eV per atom on average, but, partly against estimated enthalpies, it put some halides 0.05 to 0.27 too low."}, "notes": ["A learned potential took the relaxation's first steps, and DFT finished it. No distortion of lower symmetry was looked for, except any that an order of spins or orbitals brings, so the crystal may be unstable against one.", "The values with spin–orbit coupling rest on a further run, with no atom moved and the spins started along c. All the others leave it out.", "The hull is built from a list of measured and predicted phases of these elements, in the same method. Most of those were relaxed by a learned potential and then loosely by DFT, which in a few left the potential's cell as it was.", "The energies of the metals with a U, and of O₂, F₂ and Cl₂, each have a shift that is fitted to measured formation enthalpies.", "The density takes Pu's mass number as 244.", "The formation energy is relative to Fe's fitted energy, fcc Ac, Pu's fitted energy and O₂'s fitted energy.", "Our list of phases has no other structure of this formula, so none was compared.", "The moments on plutonium are the spins alone, without the orbital moment, which opposes the spin and is usually as large or larger. The real moments on plutonium, and their order, may be quite different, or they may vanish.", "Actinium and plutonium have no stable isotopes, so this crystal is radioactive.", "The formation energy isn't corrected for spin–orbit coupling.", "In our tests on oxides, the gap in r²SCAN with a U missed measured ones by 0.5 eV on average, and was about as often too wide as too narrow.", "With spin–orbit coupling a gap in r²SCAN+U is usually too narrow, so it needn't be nearer the real one than the gap without.", "r²SCAN+U can choose the wrong magnetic order, or give one to a crystal that really has none."], "caution": "Some of these results are doubtful; see the notes after them.", "values": {"formation_energy_eV_per_atom": -2.683, "energy_above_hull_meV_per_atom": 104, "band_gap_eV": 1.15, "gap_is_direct": true, "least_direct_gap_eV": 1.15, "density_g_per_cm3": 7.6, "volume_Å3_per_atom": 15.12, "magnetic_order": "ferromagnetic", "kind_of_order_is_decided_in_this_method": false, "net_moment_μB_per_formula_unit": 7.0, "band_gap_with_spin_orbit_eV": 0.8, "dimensions_of_bonding": 3, "is_polar": false, "nearest_neighbours_Å": {"Fe–O": 2.04, "Pu–O": 2.06, "Ac–O": 2.54}, "neighbours": {"Fe": "6 O at 2.04 Å [FeO₆ octahedron, angles 82 to 95°]", "Ac": "6 O at 2.54 Å [AcO₆ octahedron, angles 86 to 95°]", "Pu": "6 O at 2.06 Å [PuO₆ octahedron, angles 81 to 95°]", "O": "1 Fe at 2.04 Å, 1 Pu at 2.06 Å and 1 Ac at 2.54 Å"}, "shortest_distances_of_other_pairs_Å": {"Fe–Pu": 3.11}, "lowest_mixture_of_other_formulas": [{"formula": "AcFeO3", "space_group": "R-3c", "share_of_atoms": 0.556, "formation_energy_eV_per_atom": -2.849, "structure_is_by_analogy": true}, {"formula": "PuO2", "space_group": "Fm-3m", "share_of_atoms": 0.333, "formation_energy_eV_per_atom": -3.613, "structure_is_from": "the Materials Project"}, {"formula": "O2", "share_of_atoms": 0.111}], "energy_above_that_mixture_meV_per_atom": 104}, "structure": {"cell": {"a": 5.39, "c": 5.408}, "sites": [["Fe", "1a", 0, 0, 0], ["Ac", "1d", "1/3", "2/3", 0.5], ["Pu", "1e", "2/3", "1/3", 0], ["O", "6l", 0.3294, 0.0341, 0.7907]], "relaxed_in": "r²SCAN+U (U = 2.5 eV on Fe and 1 eV on Pu)", "before_relaxation": {"source": "a calculated one from the Alexandria database", "space_group": "P312", "cell": {"a": 5.435, "c": 5.404}, "sites": [["Fe", "1a", 0, 0, 0], ["Ac", "1d", "1/3", "2/3", 0.5], ["Pu", "1e", "2/3", "1/3", 0], ["O", "6l", 0.3303, 0.0325, 0.7908]]}}, "notes_on_the_results": {"notes": ["Another state ties with parallel spins, which are shown by convention.", "Through its 6 O, Fe shares edges with 3 Pu, and corners with 6 Ac. Through its 6 O, Ac shares corners with 6 Fe and 6 Pu. Through its 6 O, Pu shares edges with 3 Fe, and corners with 6 Ac.", "The magnetic order is undecided, since the lowest states are too close to rank with confidence.", "The gap depends on the order: in r²SCAN+U and on the same k-points, another state, with opposed spins and no net moment, has a gap that is 0.13 eV wider.", "Occupations of the d and f shells' natural orbitals, out of 1 for each spin, with U = 2.5 eV on Fe and 1 eV on Pu: Fe, majority 1.00 × 2, 0.99 × 3 and minority 0.26 × 2, 0.10 × 2, 0.08; Pu, majority 0.99 × 2, 0.47 × 2, 0.35, 0.20 × 2 and minority 0.29, 0.25 × 2, 0.13 × 2, 0.09, 0.01. These 5f orbitals are found without spin–orbit coupling, which would mix them, so the real states are combinations of them.", "The electrons with a U may settle in several states, and this is the lowest that a search found in this cell.", "The band gap is direct, at a point near k = (0.33, 0.33, 0.19). Both edges of the gap belong to the majority spin. The conduction bands are as low at a point near k = (0.33, 0.33, 0.04), to within 0.01 eV. Here k is in the reciprocal axes of the conventional cell."]}, "run_times": {"relaxation_and_ground_state": ["The learned potential PET-OMat, first guess at the structure, which DFT may not use (9 atoms): 13 s on 4 vCPUs (AMD EPYC).", "r²SCAN+U single point, 20 runs: from 22 s (9 atoms, 4×4×4 k-mesh, spin-polarised, light settings) to 2.4 min (18 atoms, 48 k-points, spin-polarised, light settings) on 4 vCPUs (Intel Xeon), summing to 26 min.", "r²SCAN+U single point, 3 runs (spin-polarised): from 25 s (36 atoms, 24 k-points, light settings) to 52 s (18 atoms, 196 k-points) on 16 vCPUs, summing to 2.0 min.", "r²SCAN+U search for the lowest filling of the orbitals, 2 runs (9 atoms, 3×3×3 k-mesh, spin-polarised, light settings): 18 s to 1.7 min each on 4 vCPUs (Intel Xeon).", "r²SCAN+U relaxation, 2 runs (9 atoms, 81 k-points, spin-polarised): 2.4 min (5 steps) and 3.8 min (8 steps) on 4 vCPUs (Intel Xeon).", "r²SCAN+U relaxation (18 atoms, 48 k-points, spin-polarised, 5 steps): 65 s on 16 vCPUs (Intel Xeon).", "r²SCAN+U single point with band energies, 2 runs (9 atoms, 392 k-points, spin-polarised): 30 s (bands at 63 k-points) and 49 s (bands at 67 k-points) on 16 vCPUs (Intel Xeon).", "r²SCAN+U single point with band energies, 2 runs (9 atoms, spin-polarised): 51 s (4×4×4 k-mesh, bands at 19 k-points) and 2.9 min (392 k-points, bands at 25 k-points) on 4 vCPUs (Intel Xeon).", "r²SCAN+U+SOC single point with band energies (9 atoms, 4×4×4 k-mesh, bands at 19 k-points): 3.0 min on 4 vCPUs (Intel Xeon).", "r²SCAN+U+SOC single point with band energies (9 atoms, 4×4×4 k-mesh, with a search for the band edges over many further k-points): 90 s on 16 vCPUs (Intel Xeon).", "Together these used 4.3 vCPU-hours."]}}